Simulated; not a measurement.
{"material": "amorphous Si₅₉P₂₇Al₁₄ oxide", "nominal_atomic_percent": {"Al": 4.57, "O": 67.37, "P": 8.81, "Si": 19.25}, "how_its_cells_were_made": "The learned potential PET-MAD-S 1.6 cooled 6 melts of about 102 atoms (starting temperature 4300 to 4500 K) at 95 to 99 K/ps, with its pressure corrected to DFT's, to 45% of their starting temperature, and then to 300 K in a few ps. VASP, in r²SCAN+rVV10 without spin, then relaxed each glass's atoms and volume at 0 K. Springs kept the hot anions from pairing. So fast a quench leaves more disorder than a real glass has, and the composition may really crystallise or unmix.", "cells": 6, "density": {"method": "The volume that VASP's r²SCAN+rVV10 gave after the learned potential's quench.", "known_error": "It was 4% from the measured density (root mean square) in 45 oxide glasses and dense films.", "g_per_cm3": 2.36}, "thermal_conductivity": {"method": "Calculated by the harmonic theory of Allen and Feldman, in r²SCAN+rVV10 without spin, by our plane-wave PAW DFT code. That relaxed each cell's atoms again at its volume, to 0.003 eV/Å, and found its force constants by perturbation theory, at 500 eV and Γ. They were interpolated to 4×4×4 wavevectors, with the long-ranged forces of the Born charges. A mode's diffusivity sums its couplings to the others by the heat flux, and we gave that sum's delta function a Gaussian's standard deviation of 1.4 to 1.6 meV, which is four spacings of the lower half of the modes. The modes have Bose–Einstein statistics, and the structure is frozen at every temperature. Anharmonicity, the long free paths of sound waves, any electrons' heat and a film's interfaces are left out.", "known_error": "It usually reads low, and it failed its check on films. For about 55 bulk oxide glasses at room temperature, it gave a median 0.8 of the measured value, and 0.65 to 1.1 for eight in ten. About a quarter of those were measured as diffusivities, which we multiplied by our own heat capacities. For 19 oxide and nitride films the median was 0.8 too, but that range was 0.5 to 1.6, and it predicted the changes between one laboratory's films no better than assuming none. In–Zn and In–Ga–Zn oxides read 0.45 to 0.75, and no oxide of Hf or Zr could be checked. Other temperatures are nearly unchecked, and the cold values can be much lower still, as Si₃N₄'s was at 100 K.", "numerical_tests": "In tests on three to fourteen oxide cells each, other k-points, a higher cutoff or HSE06 moved the value at 300 K by under 2%. Twice the atoms moved Al₂O₃'s by 2%, and SiO₂'s by −1 ± 8%. VASP's force constants, with our own sum, agreed within 3% in two cells.", "at_300_k_w_per_m_k": 0.854, "its_standard_error_over_the_cells": 0.02, "by_cell_at_300_k_w_per_m_k": {"1": 0.89, "2": 0.786, "3": 0.923, "4": 0.807, "5": 0.866, "6": 0.854}, "thermal_diffusivity_at_300_k_mm2_per_s": 0.492, "by_temperature_w_per_m_k": {"100 K": 0.433, "150 K": 0.595, "200 K": 0.709, "250 K": 0.791, "300 K": 0.854, "400 K": 0.942, "500 K": 0.998, "600 K": 1.03}}, "minimum_thermal_conductivity": {"method": "Cahill and Pohl's formula, for comparison, with the speeds of sound from Voigt's averages of VASP's r²SCAN+rVV10 elastic constants. For those a learned potential proposed how the ions follow a strain.", "known_error": "For about 75 oxides and nitrides, the value at 300 K was a median 1.0 times the measured one, and 0.7 to 1.6 for eight in ten. Such cells' Young's moduli average about a fifth under the measured ones, so the speeds are probably a tenth low.", "longitudinal_and_transverse_speeds_km_per_s": [5.57, 3.36], "at_300_k_w_per_m_k": 1.0, "at_high_temperature_w_per_m_k": 1.2}, "thermodynamics": {"method": "Our harmonic sums over the same r²SCAN+rVV10 modes of our DFT code, at constant volume.", "known_error": "They weren't checked against measurements. They leave out anharmonicity, expansion, the glass transition and the configurational entropy.", "heat_capacity_j_per_g_k": {"100 K": 0.266, "150 K": 0.414, "200 K": 0.54, "250 K": 0.646, "300 K": 0.735, "400 K": 0.871, "500 K": 0.966, "600 K": 1.03}, "vibrational_entropy_at_300_k_j_per_k_and_mole_of_atoms": 14.4, "zero_point_energy_mev_per_atom": 104.0}, "vibrations": {"method": "Our sums over the same harmonic r²SCAN+rVV10 modes and Allen–Feldman diffusivities of our DFT code, with the cells pooled. A participation ratio is 1 where all atoms share a mode's energy equally.", "known_error": "They weren't checked against measurements. In four cells of various glasses, VASP's wavenumbers agreed within about 5 cm⁻¹ (root mean square). So small a cell describes the lowest band poorly, and overstates a localised mode's participation ratio.", "columns": ["per cent of the modes", "their mean diffusivity in mm²/s", "per cent of the conductivity at 300 K", "their mean participation ratio at Γ", "per cent of the infrared intensity at Γ, by the Born charges of every cell"], "by_wavenumber_per_cm": {"0 to 100": [6.7, 0.871, 19.7, 0.48, 0.1], "100 to 200": [11.4, 0.722, 27.0, 0.5, 0.3], "200 to 300": [11.3, 0.571, 19.7, 0.48, 1.0], "300 to 400": [12.6, 0.418, 14.4, 0.47, 4.1], "400 to 500": [12.1, 0.287, 8.2, 0.44, 11.5], "500 to 600": [6.1, 0.286, 3.5, 0.39, 3.9], "600 to 700": [5.4, 0.315, 2.8, 0.36, 3.5], "700 to 800": [7.6, 0.235, 2.3, 0.28, 5.1], "800 to 900": [4.5, 0.12, 0.6, 0.19, 3.8], "900 to 1000": [2.5, 0.051, 0.1, 0.07, 8.9], "1000 to 1100": [7.3, 0.165, 0.7, 0.18, 34.0], "1100 to 1200": [7.8, 0.256, 0.8, 0.24, 17.6], "1200 to 1300": [3.4, 0.242, 0.3, 0.14, 4.2], "1300 to 1400": [1.3, 0.043, 0.0, 0.03, 2.0]}}, "dielectric_response": {"method": "Perturbation theory in r²SCAN+rVV10 by our DFT code, on a shifted 2×2×2 mesh, with the ions' part from the harmonic modes at Γ. One soft mode can dominate that part in a cell, so these are medians over every cell.", "known_error": "These weren't themselves checked against measurements. In 356 oxide cells both constants were a median 2% above those of a method in VASP, whose static constant erred by about 25% against measured oxides. That one was 1.6 to 1.8 times too high for five of nine films with much La or Zr, and only 0.4 to 0.6 of the four highest measured constants, those of Nb₂O₅, SrTa₂O₆, LaLuO₃ and a bismuth borate.", "electronic_dielectric_constant": 2.24, "static_dielectric_constant": 4.25, "mean_born_charges_e": {"Al": 2.73, "O": -1.57, "P": 3.49, "Si": 3.25}}, "run_times": ["r²SCAN+rVV10 relaxation, perturbation theory with a field and Allen–Feldman sums in our DFT code, 6 runs (99 to 104 atoms): 404 to 530 s each on 16 vCPUs (AMD EPYC)."]}